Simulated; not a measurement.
{"property": "adsorption energy", "adsorbate": "EtOH", "adsorbate_name": "ethanol", "adsorbate_formula": "C2H6O", "surface": "dried amorphous SiO₂, with strained, exposed Si and 1.4 free OH per nm²", "series": ["Adsorption of water and the alcohols, ROH, on dried amorphous SiO₂, with strained, exposed Si and 1.4 free OH per nm², changing the group R", "Adsorption of ethyl compounds, EtX, on dried amorphous SiO₂, with strained, exposed Si and 1.4 free OH per nm², changing the head group X", "Adsorption of EtOH on amorphous SiO₂, changing how the surface is ended"], "definition": "The energy of the slab with one adsorbate, less those of the relaxed clean slab and the free adsorbate, so that a negative one means binding. It has no zero-point, thermal or spin–orbit term.", "method": "Plane-wave PAW DFT, with a dipole correction and Gaussian smearing of 0.01 eV, extrapolated to none. r²SCAN+rVV10 relaxed the slabs at a cutoff of 570 eV with the Γ point. rev-vdW-DF2, RPBE-D3, HSE06-D3 and ωB97M-V are self-consistent single points on those structures, at 510 eV (570 for ωB97M-V). D3 is the dftd3 library's, with zero damping for RPBE and Becke–Johnson damping for HSE06. The free adsorbate is in a box, at Γ, relaxed from a conformer that the learned potential OrbMol chose. The DFT code's cutoffs are the middle of a smooth edge, and its single points have its search for lower electronic states. The slab's runs have no spin, and that with the adsorbate was tested for a magnetic state.", "slab": "The slab was cut from a glass that the learned potential PET-MAD-S 1.6 quenched from the melt, and that r²SCAN+rVV10 relaxed to zero stress. Its lower part is held, and the cut bonds there are capped with H or OH. That potential chose which silanols to condense, and annealed the top, and r²SCAN+rVV10 then chose among several forms. Its cell has 58 O, 29 Si and 8 H, and one adsorbate on one side, which is 0.69 per nm².", "search": "The learned potential PET-MAD with D3 proposed poses from 80 starts and 48 further moves. DFT took a few steps in 10 trials, and went on to relax 5. The search was for the whole molecule, and didn't look for its reactions, whose products may lie much lower. Starts were put in contact, so a barrier may lie between the gas and a structure here.", "known_errors": "Against 14 measured energies of small molecules on hydroxylated silica, r²SCAN+rVV10 failed our check. It missed them by 0.51 eV on average (95% of their mean), mostly binding too strongly, and changes between like cases by 0.30 eV (326%). The other methods' errors in the energies were 83% in rev-vdW-DF2, 78% in RPBE-D3, 101% in HSE06-D3 and 93% in ωB97M-V. All but one of those cases set a powder against the best site of a small patch of glass, which has deep hollows and strained Si. They leave out additions across a Si–O bond, by a rule made after the first results. On quartz, the one crystal, r²SCAN+rVV10's error was 5%. In 76 adsorptions of molecules on silicon and, less often, its oxide and nitride, mostly weak ones, the mean differences from our values corrected to CCSD(T) were 8% (0.05 eV) for r²SCAN+rVV10, 10% for rev-vdW-DF2, 12% for ωB97M-V, 15% for RPBE-D3 and 17% for HSE06-D3. In 70 random cases, two searches that were at least as thorough as this one differed by over 0.05 eV in five (by up to 1.2 eV, or about 50%), and in a sixth only one of them found a minimum with the molecule whole. So a lower structure is missed in a few per cent or more. In 25 cases, 1.3 to 2 times the area moved the energy by 0.02 eV on average (1%), and 0.19 at most. In 27 cases on nine crystalline faces, a slab half as thick again moved it by 0.01 eV on average (1%) and 0.08 at most, but on rutile TiO₂(110) the thickness moved it by up to 0.3 eV (12%). ", "notes": ["This is one patch of 1.5 nm² of one glass, whose sites differ from each other and from other patches'. It has strained small rings, and hollows about 5 Å deep. Its two silanols are a vicinal pair, with no hydrogen bond. One top Si is strongly flattened, and may be unusually reactive.", "The energies here count from a higher, metastable form."], "in_r²SCAN+rVV10": {"geometry": {"about": "A bond here is a distance within 0.4 Å of the sum of two covalent radii, or 0.3 Å with H.", "binding": "Its O is bonded to 1 Si of the surface.", "bonds_to_the_surface": {"adsorbate O (which had bonds to 1 C and 1 H) to surface Si (which had bonds to 4 O)": {"ang": [1.83], "bond_index_ICOBI": [0.45]}}, "height_of_its_lowest_C_over_the_outermost_O_ang": 0.2, "its_most_changed_bonds_free_and_adsorbed_ang": {"C–O": [[1.426, 1.476]], "C–H": [[1.098, 1.086], [1.098, 1.09], [1.09, 1.092], [1.09, 1.089]], "O–H": [[0.96, 0.971]]}, "angles_free_and_adsorbed_deg": {"at its bonded O": [[108.3], [112.4]]}, "largest_move_in_the_slab_but_for_H_ang": {"O": 0.33}, "shortest_distance_to_its_periodic_images_ang": 8.49}, "parts_of_the_energy_eV": {"straining_the_slab": 0.85, "straining_the_adsorbate": 0.09, "joining_the_two_in_those_shapes": -2.41}, "rVV10's_term_within_the_whole_eV": -0.24, "bader_charges_e": {"net_on_the_adsorbate's_atoms": 0.03, "at_its_closest_bonds_before_and_after": {"adsorbate O (which had bonds to 1 C and 1 H)": [-1.11, -1.26], "surface Si (which had bonds to 4 O)": [3.31, 3.34]}}, "dipole_of_the_free_adsorbate_debye": 1.54, "shift_of_the_vacuum_level_on_adsorption_eV": -0.89, "other_relaxed_structures": [{"binding": "No atom of it is within bonding distance of the surface. It donates 1 hydrogen bond and accepts 1 hydrogen bond. Within the slab 1 Si–O bond formed.", "energy_from_the_same_zero_eV": -0.87}], "structure": {"about": "In Å, from the slab's nearest atom, with z along the outward normal.", "cell_ang": [[12.048, 0.0, 0.0], [-0.184, 12.041, 0.0], [0.0, 0.0, 31.0]], "adsorbate": ["C 3.16 0.41 1.54", "C 2.09 -0.51 2.06", "O 0.75 -0.03 1.67", "H 3.06 1.42 1.95", "H 3.14 0.46 0.46", "H 4.14 0.02 1.85", "H 2.14 -1.51 1.65", "H 2.06 -0.56 3.15", "H 0.54 0.84 2.05"], "nearest_atoms_of_the_slab": ["Si 0.00 0.00 0.00", "O -0.72 1.47 0.61", "O 0.97 -1.36 -0.43", "O 3.15 -0.65 -1.91", "O 0.96 0.99 -0.96", "O -1.51 -0.82 0.12", "O 3.08 -3.02 -0.90", "Si 2.12 -1.83 -1.48", "Si 4.68 -0.20 -2.21", "O 4.74 1.44 -2.12", "O 5.65 -0.89 -1.11", "O 2.88 -4.73 0.98", "O 2.61 4.73 1.51", "O 5.28 -2.97 0.50", "Si -2.05 2.27 0.23", "Si 4.02 -3.96 0.02", "H 3.50 4.90 1.82", "O 2.40 2.62 -2.50", "Si 1.05 1.74 -2.37", "Si 6.43 -2.09 -0.34"]}}, "orbital_levels_from_the_vacuum_eV": {"about": "A thin slab's edges differ from a thick crystal's, and may be those of either face. An empty level within 1.2 eV of the vacuum is left out.", "r²SCAN+rVV10": {"clean_slab_over_the_whole_zone": {"highest_filled": -8.0, "lowest_empty": -2.19}, "free_adsorbate": {"highest_filled": -6.51}, "with_the_adsorbate_on_the_mesh": {"highest_filled": -6.8, "lowest_empty": -1.32, "shares_of_those_on_the_adsorbate": [0.01, 0.09]}}, "HSE06": {"clean_slab_over_the_whole_zone": {"highest_filled": -8.93, "lowest_empty": -2.01}, "free_adsorbate": {"highest_filled": -7.46}, "with_the_adsorbate_on_the_mesh": {"highest_filled": -7.69, "shares_of_those_on_the_adsorbate": [0.01]}}}, "runs_below": "They are those on the slab with its adsorbate, and any that ran out of memory. The references' had like inputs, and are left out with their warnings. The first steps were stopped after six on purpose, which the DFT code can call a failure.", "run_times": ["search for poses with the learned potential PET-MAD-S 1.6.0 and D3 (104 atoms): 1,645 s on 16 vCPUs (AMD EPYC).", "r²SCAN+rVV10 first steps from several poses in the DFT code, 3 runs (104 atoms): 157 to 297 s each on 8 vCPUs (AMD EPYC).", "r²SCAN+rVV10 relaxation, 5 runs (104 atoms): 31 to 203 s each on 8 vCPUs (AMD EPYC).", "r²SCAN+rVV10 single point, 3 runs (104 atoms): 96 to 186 s each on 8 vCPUs (AMD EPYC).", "rev-vdW-DF2 and RPBE single points (104 atoms): 46 s on 8 vCPUs (AMD EPYC).", "HSE06 single point (104 atoms): 18 s on one H200.", "ωB97M-V single point (104 atoms): 18 s on one H200."]}